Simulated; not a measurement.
{"formula": "Zr5GeBi3", "space_group": "P6_3/mcm", "property": "optical response and colour of a metal", "method": {"name": "r²SCAN", "program": "dft", "known_error": "In our tests on 21 metals, its reflectance near 633 nm missed the measured one by 4 percentage points in the median, but by 19 to 28 in copper, TiN and AuAl₂, and in an earlier test by 38 in VN."}, "notes": ["The spectrum is that of independent particles, without local fields or spin–orbit coupling. The free electrons' damping isn't calculated, but taken as 0.1 eV. The transitions between bands are smeared by 0.1 eV, and their lifetimes, which would smooth peaks and dips, are left out.", "A reflectance is a flat surface's at normal incidence, and the colour is that of its mirror reflection in daylight. They and ε are means over polarisations. The film is free-standing and has that mean ε, and the sunlight is AM1.5G. The sphere is far smaller than the wavelength, and a value for a range is a mean over photon energy.", "The lowest plasmon is taken as the first energy at which ε₁ rises through zero with an ε₂ under 2, or under 5 if that zero is sharp. The strongest peak of energy loss can lie far higher. Over 8 eV ε₁ often grazes zero, so the plasmon can be many eV wide, and another zero could have counted. Its energy hasn't been tested against measurement."], "structure": {"cell": {"a": 8.829, "c": 5.959}, "sites": [["Zr", "4d", "1/3", "2/3", 0], ["Zr", "6g", 0.2601, 0, 0.25], ["Ge", "2b", 0, 0, 0], ["Bi", "6g", 0.6061, 0, 0.25]], "relaxed_in": "r²SCAN", "starting_structure": "a guess, made by putting other elements into another crystal's structure, and relaxing or resizing it with learned potentials"}, "values": {"unscreened_plasma_energy_of_free_electrons_eV": 2.63, "least_unscreened_plasma_energy_over_polarisations_eV": 2.29, "polarisation_of_plasmon_and_onset": "along c", "lowest_plasmon_eV": 17.03, "interband_onset_eV": null, "reflectance_percent": {"450 nm": 45, "550 nm": 48, "633 nm": 52, "650 nm": 53}, "permittivity_at_633_nm": {"ε1": -0.54, "ε2": 17}, "interband_ε2": {"0.5 eV": 63, "0.75 eV": 48, "1 eV": 45, "1.25 eV": 42, "1.5 eV": 30, "2 eV": 17, "3 eV": 15, "5 eV": 13}, "plasmonic_quality_−ε1/ε2_at_633_nm": 0.03, "colour_CIELAB": {"L*": 75, "a*": 2, "b*": 3, "C*": 4}, "sunlight_absorbed_by_an_opaque_piece_percent": 44, "daylight_through_a_10_nm_film_percent": 28, "width_of_hyperbolic_range_eV": 0.0, "absorption_of_a_small_sphere_in_water_um2_per_um3": {"400 to 700 nm": 14, "700 to 1350 nm": 4.5}, "mean_interband_ε2_from_800_to_2500_nm": 45}, "ground_state": {"method": "r²SCAN", "program": "dft", "energy_above_hull_meV_per_atom": 0, "magnetic_order": "none"}, "notes_on_the_results": {"notes": ["The free electrons' plasma energy is 2.63 eV (2.3 across c and 3.2 along c). The plasmon is given for light polarised along c, where the crystal conducts best. That polarisation's ε₁ first rises through zero at 0.38 eV, but with an ε₂ of 88 that is too damped to count as a plasmon. The lowest zero that is sharp, or has little loss, is the plasmon at 17.03 eV.", "For light polarised along c, the ε₂ of the transitions between bands is already over 1 at 0.3 eV, the lowest energy that is looked at, so no onset is given. A clear window, in which it stays under 1 just above the plasmon, is looked for only where the plasmon lies under 5 eV.", "At 633 nm, by axis, ε is 2.1 + 17i across c and −5.9 + 18i along c. Depending on the polarisation, it reflects 49% across c and 59% along c, a contrast of 10 points.", "The absorption of a small sphere of it in water has no strong, clear peak between 0.5 and 5 eV, but rises to 39 μm² per μm³ by 5 eV. The sphere's plasmon needs ε₁ near −3.5 and a small ε₂.", "From 3.79 eV to 5.06 eV, ε₁ is negative for one polarisation and positive for another, and that is the widest of several such stretches. But to count as hyperbolic it has to be larger in size than ε₂ in both, and no such range is 0.05 eV wide. Within that stretch it comes nearest at 4.68 eV, where ε is 2.1 + 13i across c and −2.3 + 14i along c."]}, "run_times": {"this_property": ["r²SCAN single point with independent-particle optics (18 atoms, 200 k-points, 283 bands, k·p interpolation between the k-points): 4.8 min on 4 vCPUs (AMD EPYC)."]}}